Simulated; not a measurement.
{"formula": "Ga3PTe3", "space_group": "Cm", "property": "Seebeck coefficient against doping and temperature", "of": {"carriers": "holes"}, "method": {"name": "Boltzmann equation at a constant relaxation time, on HSE06's bands with spin–orbit coupling, as our own script fitted them to its levels and r²SCAN's", "program": "The DFT code and BoltzTraP2 26.3.1", "known_error": "In our tests on five undoped semimetals at 300 K, it had the wrong sign in two, and missed the measured coefficients by 8 to 79 μV/K, while it gave another, Fe₂VAl, a false gap of about 1 eV. In later tests with the DFT code on ScAs and WSi₂, whose bands overlap by over 1 eV, it had the right signs, and missed their small coefficients by up to 7 μV/K. In our tests on 16 doped crystals with gaps under 1 eV in r²SCAN, it missed 66 measured coefficients by 20 μV/K in the median, and nine in ten by under 70."}, "notes": ["The undoped values hang on the gap, and the coefficient above all on the assumption that electrons and holes have the same relaxation time. At 300 K they hold only for a perfect crystal, since a real one's defects can outnumber so few carriers.", "Each mass is that of one parabolic band with as many holes and the same conductivity or Seebeck coefficient. Those are of the holes alone, and count the undoped crystal's own among them.", "While one sign of carrier conducts, the coefficient depends on how the relaxation time changes with energy, and not on its length. The second set of values has scattering in proportion to the density of states, which in doped crystals missed measurements by more, nearly always falling short, and sometimes had the wrong sign.", "Doping only moves the Fermi level in the static crystal's bands, which is crude at 10²¹ per cm³. Phonon drag and polarons are left out, and whether the crystal can be so doped or so heated isn't calculated."], "caution": "Some of these results are doubtful; see the notes after them.", "values": {"net_doping_per_cm3": [1e+18, 1e+19, 1e+20, 1e+21], "seebeck_coefficient_microvolt_per_K": {"300 K": [439, 250, 109, 23], "600 K": [230, 356, 183, 45], "900 K": [-112, 195, 226, 64]}, "seebeck_coefficient_with_scattering_by_density_of_states_microvolt_per_K": {"300 K": [355, 170, 44, 18], "600 K": [-198, 241, 111, 33], "900 K": [-205, -75, 149, 50]}, "seebeck_coefficient_by_axis_microvolt_per_K": {"best conducting": {"300 K": [443, 254, 113, 25], "600 K": [392, 365, 189, 49], "900 K": [102, 316, 234, 69]}, "second": {"300 K": [432, 243, 96, 6], "600 K": [25, 330, 161, 15], "900 K": [-286, 1, 193, 27]}, "third": {"300 K": [399, 215, 89, 23], "600 K": [-350, 280, 167, 36], "900 K": [-381, -295, 182, 50]}}, "conductivity_over_relaxation_time_1e18_per_ohm_m_s": {"300 K": [0.073, 0.71, 5.9, 37], "600 K": [0.096, 0.58, 5.3, 36], "900 K": [0.65, 0.74, 4.7, 34]}, "conductivity_over_relaxation_time_by_axis_1e18_per_ohm_m_s": {"best conducting": {"300 K": [0.17, 1.6, 14, 96], "600 K": [0.19, 1.4, 13, 93], "900 K": [0.96, 1.5, 12, 88]}, "second": {"300 K": [0.046, 0.45, 3.5, 13], "600 K": [0.071, 0.33, 2.8, 12], "900 K": [0.64, 0.5, 2.3, 11]}, "third": {"300 K": [0.0082, 0.073, 0.45, 2.8], "600 K": [0.028, 0.051, 0.39, 2.5], "900 K": [0.35, 0.18, 0.35, 2.3]}}, "undoped_seebeck_coefficient_microvolt_per_K": {"300 K": -291, "600 K": -182, "900 K": -152}, "undoped_seebeck_coefficient_with_scattering_by_density_of_states_microvolt_per_K": {"300 K": -621, "600 K": -311, "900 K": -209}, "undoped_seebeck_coefficient_by_axis_microvolt_per_K": {"best conducting": {"300 K": -5, "600 K": 57, "900 K": 57}, "second": {"300 K": -486, "600 K": -348, "900 K": -307}, "third": {"300 K": -643, "600 K": -454, "900 K": -381}}, "undoped_conductivity_over_relaxation_time_1e18_per_ohm_m_s": {"300 K": 0.00072, "600 K": 0.094, "900 K": 0.68}, "undoped_conductivity_over_relaxation_time_by_axis_1e18_per_ohm_m_s": {"best conducting": {"300 K": 0.001, "600 K": 0.13, "900 K": 0.94}, "second": {"300 K": 0.00071, "600 K": 0.096, "900 K": 0.69}, "third": {"300 K": 0.00044, "600 K": 0.055, "900 K": 0.39}}, "undoped_carriers_of_each_sign_per_cm3": {"300 K": 2700000000000000.0, "600 K": 4.7e+17, "900 K": 4.1e+18}, "fermi_level_below_the_valence_band_top_eV": {"300 K": [-0.06, 0.01, 0.1, 0.34], "600 K": [-0.19, -0.07, 0.07, 0.34], "900 K": [-0.24, -0.16, 0.02, 0.33]}, "conductivity_mass_in_electron_masses": {"300 K": [0.38, 0.4, 0.48, 0.75], "600 K": [0.48, 0.49, 0.53, 0.79], "900 K": [0.56, 0.57, 0.6, 0.83]}, "seebeck_mass_in_electron_masses": {"300 K": [0.65, 0.68, 0.86, 0.77], "600 K": [0.82, 0.83, 0.89, 0.75], "900 K": [0.87, 0.87, 0.89, 0.73]}, "highest_power_factor_over_relaxation_time_1e10_W_per_m_K2_s": {"300 K": 7.1, "600 K": 19, "900 K": 28}, "doping_at_that_power_factor_per_cm3": {"300 K": 1e+20, "600 K": 2e+20, "900 K": 2e+20}, "seebeck_coefficient_at_that_power_factor_microvolt_per_K": {"300 K": 98, "600 K": 143, "900 K": 162}, "with_a_coefficient_of_at_least_100_microvolt_per_K": {"highest_power_factor_over_relaxation_time_1e10_W_per_m_K2_s": {"300 K": 7.1}, "doping_at_that_power_factor_per_cm3": {"300 K": 1e+20}, "seebeck_coefficient_at_that_power_factor_microvolt_per_K": {"300 K": 101}}, "gap_of_these_bands_eV": 0.38}, "structure": {"cell": {"a": 13.499, "b": 4.046, "c": 7.1, "beta": 99.13}, "sites": [["Ga", "2a", 0, 0, 0], ["Ga", "2a", 0.2455, 0, 0.7589], ["Ga", "2a", 0.4991, 0, 0.5454], ["P", "2a", 0.0657, 0, 0.7087], ["Te", "2a", 0.3092, 0, 0.4418], ["Te", "2a", 0.5778, 0, 0.2153], ["Te", "2a", 0.8051, 0, 0.9905]], "relaxed_in": "r²SCAN+rVV10", "starting_structure": "a calculated one, made by putting other elements into a structure from the Materials Project or the Crystallography Open Database and relaxing it with the learned potential PET-OMat"}, "ground_state": {"method": "r²SCAN+rVV10", "program": "dft", "energy_above_hull_meV_per_atom": 43, "magnetic_order": "none"}, "notes_on_the_results": {"notes": ["The bands are r²SCAN's, corrected by a fit to HSE06's own levels at 75 k-points. Near the edges the fit misses a point that is left out of it by about 10 meV, on average.", "The bands have a gap of 0.38 eV, against a gap of 0.03 eV in r²SCAN with spin–orbit coupling. HSE06 was made self-consistent on a thin k-mesh, which can widen a narrow gap by about 0.05 eV.", "Within 0.3 eV of their top, the valence bands have maxima at Γ (one valley).", "The sums count the calculated bands' states within 1.2 eV of the band edges, with BoltzTraP2's limit on the Fermi function's argument (fd._FD_XMAX) set to 60. For the second set, our script finds the mean squared velocity at each energy in bins of 0.005 meV, on up to eight randomly shifted k-meshes.", "BoltzTraP2 interpolated the bands from 514 k-points that symmetry leaves distinct, and misses further points near the edges by about 1 meV. As a check, the sums were repeated with those further points in the interpolation, with other random shifts. That changes the given tables of Seebeck coefficients and conductivities by 1% or less, with a coefficient's size taken as at least 86 μV/K and at most 500.", "The undoped crystal's own electrons and holes change the coefficient by 10 μV/K or more up to 10¹⁸ per cm³ at 600 K and up to 10¹⁹ at 900 K, and the second set's often at heavier doping and lower temperature too. Those values, of which some even have their sign reversed, hang on the gap, and on giving electrons and holes the same relaxation time.", "The values without an axis are for grains of all orientations side by side. In so low a symmetry the axes are the conductivity's principal ones, which are found anew at each doping and temperature. It can conduct under 5% as well along the third as it does at best, so the coefficient there is of little use, and a few carriers of the other sign can set it.", "The highest power factor is sought among the dopings of 10¹⁷ to 10²¹ per cm³ that give the coefficient the carriers' own sign, and leave the Fermi level within 0.5 eV of the gap. At 300 K its coefficient is under 100 μV/K in size, so the carriers' own conduction of heat would leave a poor thermoelectric.", "The remaining notes are on the crystal's structure and ground state.", "Another structure of this formula, one built by analogy in space group Pmn2_1, lies 9 meV per atom below the crystal.", "In r²SCAN+rVV10, a gap as narrow as this crystal's is often half the real one, or less."]}, "run_times": {"this_property": ["r²SCAN single point, 2 runs (7 atoms): 8 s (60 k-points) and 36 s (432 k-points) on 4 vCPUs (AMD EPYC).", "r²SCAN single point with band energies (7 atoms, 240 k-points, bands at 282 k-points): 17 s on 16 vCPUs (AMD EPYC).", "r²SCAN single point with band energies, 2 runs (7 atoms, 240 k-points, bands at 16 k-points): 20 to 21 s each on 4 vCPUs (AMD EPYC).", "r²SCAN+SOC single point with band energies, 8 runs (7 atoms, 270 k-points): from 15 s (bands at 9 k-points) to 97 s (bands at 130 k-points) on 16 vCPUs, summing to 4.8 min.", "Gaussian-process model of a hybrid's correction to the bands, 4 runs: 2 to 3 s each on 4 vCPUs (AMD EPYC), summing to 9 s.", "HSE06+SOC single point with band energies, 3 runs (7 atoms, 16 k-points, light settings): from 74 s (bands at 20 k-points) to 2.0 min (bands at 28 k-points) on 16 vCPUs (AMD EPYC), summing to 4.9 min.", "BoltzTraP2, band interpolation and Boltzmann transport, 2 runs (7 atoms, 12 bands): 1.8 min (550 irreducible k-points) and 2.0 min (514 irreducible k-points) on 4 vCPUs (Intel Xeon).", "BoltzTraP2, band interpolation and search for valleys (7 atoms, 12 bands, 514 irreducible k-points): 26 s on 4 vCPUs (AMD EPYC).", "Together these used 3.1 vCPU-hours."]}}